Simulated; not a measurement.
{"formula": "Cu2ZnMnS4", "space_group": "I-42m", "property": "Bader charges", "method": {"name": "r²SCAN, with Bader's analysis of the density", "program": "our DFT code", "known_error": "In our tests on over 100 crystals, our DFT code's and VASP's mean charges of an element differed by 0.01 e in the median, and by about 0.3 e at most, in perchlorates, where our DFT code's match a calculation with all the electrons."}, "notes": ["A Bader charge is not an oxidation state: in a salt it's usually smaller, and in an alloy it also counts how the atoms share the space.", "Our own script averages the atoms' charges, and gives any maximum of the density on a bond between two like atoms of a non-metal or metalloid to those atoms.", "Electrons between the atoms, as in an electride, count as an atom's unless the density has a maximum there.", "The remaining notes are on the crystal's structure and ground state.", "Without a U, r²SCAN can turn an insulating sulfide or selenide with moments into a metal, as r²SCAN did GaV₄S₈ in our tests, though most such metals had no gap in HSE06 either.", "r²SCAN can give a metal moments that are too large, or that the real one lacks, and can choose the wrong order."], "caution": "The crystal's structure or ground state is in some doubt; see the notes after the results.", "structure": {"cell": {"a": 5.303, "c": 10.574}, "sites": [["Cu", "4d", 0, 0.5, 0.25], ["Zn", "2a", 0, 0, 0], ["Mn", "2b", 0, 0, 0.5], ["S", "8i", 0.2482, 0.2482, 0.3712]], "relaxed_in": "r²SCAN", "starting_structure": "a calculated one from the Alexandria database"}, "values": {"mean_charges_e": {"Cu": 0.65, "Zn": 0.95, "Mn": 1.24, "S": -0.87}, "mean_basin_volumes_Å3": {"Cu": 13.1, "Zn": 12.9, "Mn": 12.5, "S": 24.3}}, "ground_state": {"method": "r²SCAN", "program": "our DFT code", "energy_above_hull_meV_per_atom": 33, "magnetic_order": "ferrimagnetic"}, "notes_on_the_results": {"notes": ["The remaining notes are on the crystal's structure and ground state.", "The Mn ions lie on a symmetry axis and, by a rough count from the net moment, may have their d level partly filled. Uniform strains that split it led to no clearly lower state, but no run started from a Jahn–Teller distortion that alternates from ion to ion. So r²SCAN could have missed a gap that needs such a distortion, or an order of the orbitals or charges."]}, "run_times": {"this_property": ["Our DFT code, r²SCAN single point with Bader charges (8 atoms, 600 k-points, spin-polarised): 86 s on 4 vCPUs (AMD EPYC)."]}}